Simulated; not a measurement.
{"material": "SrZrO₃/Ba₀.₅Ca₀.₅Hf₀.₂₅Sn₀.₇₅O₃ on Ba₀.₅Ca₀.₅Hf₀.₂₅Sn₀.₇₅O₃(001)", "family": "junctions of perovskite oxides", "design": {"substrate": "Ba0.5Ca0.5Hf0.25Sn0.75O3", "face": "001", "first": "SrZrO3", "second": "Ba0.5Ca0.5Hf0.25Sn0.75O3"}, "junction": "SrZrO₃/Ba₀.₅Ca₀.₅Hf₀.₂₅Sn₀.₇₅O₃ on Ba₀.₅Ca₀.₅Hf₀.₂₅Sn₀.₇₅O₃(001)", "structure": "perovskite", "substrate": "Ba₀.₅Ca₀.₅Hf₀.₂₅Sn₀.₇₅O₃", "face": "(001)", "method": {"program": "dft", "version": "0.2.0 for most permittivities and relaxations of superlattices", "settings": "PAW at 520 eV. Each layer is relaxed in r²SCAN as a strained bulk crystal. Its band edges are those of a dielectric-dependent hybrid, which is PBE0 with its share of exact exchange set once to the inverse of the layer's electronic permittivity in r²SCAN. r²SCAN adds the shifts from a finer k-mesh and from spin–orbit coupling. The potentials at the atoms of an r²SCAN superlattice line up the two layers, whose middles are held while the interfaces relax, and the barriers are the mean of its two interfaces'."}, "check_against_measurements": {"summary": "The barrier for holes was compared with five measured junctions (Schafranek et al., 2011; Treske et al., 2015; Baniecki et al., 2017; Kim et al., 2019; Hoffmann et al., 2026), which are too few for a verdict. Two of the five are photoemission values that their authors think 0.3 and 0.4 eV too small, and two more junctions were left out since laboratories disagree. Its mean error was 0.58 eV in a value, more than the measured values' mean size of 0.34 eV, and 0.43 eV in a change between two junctions, which beats predicting no change (0.73 eV) only through one of the five. Two barriers calculated as 1.1 eV were measured as 0.16 and 0.30 eV, and one calculated as −0.54 eV as 0.15 eV. HSE06, which hadn't been chosen beforehand, did better on the same five, with 0.37 eV in a value and 0.16 eV in a change. The barrier for electrons did worse than predicting no change, with a mean error of 1.2 eV on six junctions, whose values were derived from valence offsets and gaps, or from tunnelling fits that their authors call underestimates (Kim et al., 2017 and 2019; Cho et al., 2021). Alloys and the gaps are unchecked.", "properties": {"barrier for holes": {"bar": "missed, with too few cases, an error in a change of 0.43 eV, against a bar of 0.35 and 0.73 for predicting no change, and an error in a value of 0.58 eV, against a bar of 0.17", "least_change_taken_as_resolved": "0.75 eV"}}, "failed": {"barrier for electrons": "an error in a change of 0.83 eV, against a bar of 0.13 and 0.27 for predicting no change"}}, "warnings": "An alloy is one small ordered cell, the interfaces are undoped, and the atoms don't vibrate. Whether a layer could be grown, or would relax its strain, separate or take another structure, is untested. Each bulk layer keeps a centre of inversion, so a ferroelectric is calculated unpolarised. The superlattice's free planes can polarise. In five junctions with a titanate, barring their moves in the plane changed the r²SCAN line-up by up to 0.05 eV. Relaxed in the DFT code's r²SCAN, eleven alloys' lattice constants lay from 0.1% below to 0.8% above the interpolated ones, so an alloy's strains can be out by that much. Two B cations in equal amounts are in rock-salt order, whose gap may be far from a random alloy's. The layers share an AO plane at one interface and a BO₂ plane at the other, and the barriers are the mean of the two. Those planes leave no charge even where the cations' valences differ, so any electron gas is left out.", "definitions": "The barrier for electrons is the second layer's conduction edge less the first's, and that for holes is the first's valence edge less the second's. Of the four methods, the last is the result, and the only one that the check against measurements speaks of. The substrate only sets the lattice in the plane. Strain is positive under tension, against a lattice that in an alloy is interpolated linearly between calculated ones.", "barriers_from_the_first_layer_into_the_second_eV": {"r²SCAN": {"electrons": -0.937, "holes": 0.115}, "HSE06": {"electrons": -1.052, "holes": 0.162}, "dielectric-dependent hybrid": {"electrons": -1.043, "holes": 0.21}, "that hybrid with spin–orbit coupling": {"electrons": -1.032, "holes": 0.209}}, "calculated_alignment": "staggered (type II)", "layers": [{"material": "SrZrO₃", "is_an_ordered_model_of_an_alloy": false, "strains_along_the_cell_vectors_in_the_plane_percent": [-1.38, -1.38], "principal_strains_in_the_plane_percent": [-1.38, -1.38], "strain_along_the_growth_percent": 0.93, "mean_bonds_A": {"Zr–O": 2.091}, "mean_B_O_B_angles_degrees": {"in the plane": 154.2, "across the plane": 157.9}, "electronic_permittivity_r2scan": 4.25, "share_of_exact_exchange": 0.235, "orbitals_of_the_edges_r2scan": {"valence": {"O 2p": 0.977, "Sr 5s": 0.009}, "conduction": {"O 2p": 0.026, "Zr 4d": 0.973}}, "gap_eV": {"r²SCAN": 4.27, "HSE06": 5.287, "dielectric-dependent hybrid": 5.908, "that hybrid with spin–orbit coupling": 5.901}, "structure_before_relaxing_A": {"symbols": ["O", "O", "O", "O", "O", "O", "O", "O", "O", "O", "O", "O", "Zr", "Zr", "Zr", "Zr", "Sr", "Sr", "Sr", "Sr"], "cell": [[5.732, 0.0, 0.0], [0.0, 5.732, 0.0], [0.0, 0.0, 8.288644]], "positions": [[1.2897, 1.5763, -0.207201], [4.1557, 1.2897, 0.207201], [1.5763, 4.4423, -0.207201], [4.4423, 4.1557, 0.207201], [0.286621, 0.0, 2.072161], [2.579379, 2.866, 2.072161], [1.2897, 1.5763, 4.351523], [4.1557, 1.2897, 3.937121], [1.5763, 4.4423, 4.351523], [4.4423, 4.1557, 3.937121], [-0.286621, 0.0, 6.216483], [3.152621, 2.866, 6.216483], [0.0, 0.0, 0.0], [2.866, 2.866, 0.0], [0.0, 0.0, 4.144322], [2.866, 2.866, 4.144322], [2.866, 0.0, 2.072161], [0.0, 2.866, 2.072161], [2.866, 0.0, 6.216483], [0.0, 2.866, 6.216483]]}, "structure_after_relaxing_A": {"symbols": ["O", "O", "O", "O", "O", "O", "O", "O", "O", "O", "O", "O", "Zr", "Zr", "Zr", "Zr", "Sr", "Sr", "Sr", "Sr"], "cell": [[5.732, 0.0, 0.0], [0.0, 5.732, 0.0], [0.0, 0.0, 8.296659]], "positions": [[1.184431, 1.681938, 7.993649], [4.050431, 1.184062, 0.303011], [1.681569, 4.547938, 7.993649], [4.547569, 4.050062, 0.303011], [0.394208, 0.096748, 2.074165], [2.471792, 2.962748, 2.074165], [1.184431, 1.681938, 4.451341], [4.050431, 1.184062, 3.845319], [1.681569, 4.547938, 4.451341], [4.547569, 4.050062, 3.845319], [5.337792, -0.096748, 6.222495], [3.260208, 2.769252, 6.222495], [0.0, -0.0, 0.0], [2.866, 2.866, 0.0], [0.0, -0.0, 4.14833], [2.866, 2.866, 4.14833], [2.894201, -0.169709, 2.074165], [-0.028201, 2.696291, 2.074165], [2.837799, 0.169709, 6.222495], [0.028201, 3.035709, 6.222495]]}}, {"material": "Ba₀.₅Ca₀.₅Hf₀.₂₅Sn₀.₇₅O₃", "is_an_ordered_model_of_an_alloy": true, "strains_along_the_cell_vectors_in_the_plane_percent": [0.0, 0.0], "principal_strains_in_the_plane_percent": [0.0, 0.0], "strain_along_the_growth_percent": 0.67, "mean_bonds_A": {"Hf–O": 2.075, "Sn–O": 2.067}, "mean_B_O_B_angles_degrees": {"in the plane": 159.6, "across the plane": 157.3}, "electronic_permittivity_r2scan": 4.1, "share_of_exact_exchange": 0.244, "orbitals_of_the_edges_r2scan": {"valence": {"O 2p": 0.985, "Ba 5p": 0.009}, "conduction": {"O 2s": 0.23, "O 2p": 0.198, "Hf 6s": 0.028, "Hf 5d": 0.006, "Sn 5s": 0.423, "Ba 5s": 0.006, "Ba 6s": 0.057, "Ca 4s": 0.047}}, "gap_eV": {"r²SCAN": 3.447, "HSE06": 4.398, "dielectric-dependent hybrid": 5.075, "that hybrid with spin–orbit coupling": 5.078}, "structure_before_relaxing_A": {"symbols": ["O", "O", "O", "O", "O", "O", "O", "O", "O", "O", "O", "O", "Hf", "Sn", "Sn", "Sn", "Ba", "Ca", "Ba", "Ca"], "cell": [[5.732, 0.0, 0.0], [0.0, 5.732, 0.0], [0.0, 0.0, 8.106]], "positions": [[1.2897, 1.5763, -0.202657], [4.1557, 1.2897, 0.202657], [1.5763, 4.4423, -0.202657], [4.4423, 4.1557, 0.202657], [0.28659, 0.0, 2.0265], [2.57941, 2.866, 2.0265], [1.2897, 1.5763, 4.255657], [4.1557, 1.2897, 3.850343], [1.5763, 4.4423, 4.255657], [4.4423, 4.1557, 3.850343], [-0.28659, 0.0, 6.0795], [3.15259, 2.866, 6.0795], [0.0, 0.0, 0.0], [2.866, 2.866, 0.0], [0.0, 0.0, 4.053], [2.866, 2.866, 4.053], [2.866, 0.0, 2.0265], [0.0, 2.866, 2.0265], [2.866, 0.0, 6.0795], [0.0, 2.866, 6.0795]]}, "structure_after_relaxing_A": {"symbols": ["O", "O", "O", "O", "O", "O", "O", "O", "O", "O", "O", "O", "Hf", "Sn", "Sn", "Sn", "Ba", "Ca", "Ba", "Ca"], "cell": [[5.732, 0.0, 0.0], [0.0, 5.732, 0.0], [0.000108, 0.018664, 8.160471]], "positions": [[1.218519, 1.679921, 7.797393], [4.129861, 1.274946, 0.079739], [1.602247, 4.475718, 8.080733], [4.513589, 4.070743, 0.363079], [0.214715, 0.301505, 2.051928], [2.433765, 2.740968, 2.049857], [1.201734, 1.675854, 4.454768], [4.143718, 1.289952, 3.978], [1.58839, 4.460712, 4.182472], [4.530374, 4.07481, 3.705704], [5.517393, -0.282841, 6.108543], [3.298343, 3.009696, 6.110615], [0.0, 0.0, -0.0], [2.866, 2.866, -0.0], [5.4e-05, 0.009332, 4.080236], [2.866054, 2.875332, 4.080236], [2.899318, -0.07488, 2.049204], [0.028043, 2.740236, 2.070899], [2.832789, 0.093544, 6.111267], [-0.027935, 3.010428, 6.089572]]}}], "superlattice": {"thicknesses_A": {"Ba₀.₅Ca₀.₅Hf₀.₂₅Sn₀.₇₅O₃": 22.4, "SrZrO₃": 27.0}, "atoms_held": [1, 3, 6, 8, 11, 14, 17, 20, 23, 26, 29, 31, 34, 36, 39, 42, 45, 48, 51, 53, 56, 59, 63, 66, 70, 73, 76, 79, 82, 85, 89, 92, 95, 98, 102, 105, 108, 111, 115, 118], "structure_before_relaxing_A": {"symbols": ["O", "O", "O", "O", "O", "O", "O", "O", "O", "O", "O", "O", "O", "O", "O", "O", "O", "O", "O", "O", "O", "O", "O", "O", "O", "O", "O", "O", "O", "O", "O", "O", "O", "Hf", "Hf", "Hf", "Sn", "Sn", "Sn", "Sn", "Sn", "Sn", "Sn", "Sn", "Ba", "Ba", "Ba", "Ca", "Ca", "Ca", "Ba", "Ba", "Ca", "Ca", "Ca", "O", "O", "O", "O", "O", "O", "O", "O", "O", "O", "O", "O", "O", "O", "O", "O", "O", "O", "O", "O", "O", "O", "O", "O", "O", "O", "O", "O", "O", "O", "O", "O", "O", "O", "O", "O", "O", "O", "O", "Zr", "Zr", "Zr", "Zr", "Zr", "Zr", "Zr", "Zr", "Zr", "Zr", "Zr", "Zr", "Zr", "Sr", "Sr", "Sr", "Sr", "Sr", "Sr", "Sr", "Sr", "Sr", "Sr", "Sr", "Sr", "Sr"], "cell": [[5.732, 0.0, 0.0], [0.0, 5.732, 0.0], [0.000297, 0.051326, 49.405437]], "positions": [[1.218708, 1.712583, 49.042359], [1.218519, 1.679921, 7.797393], [1.218627, 1.698585, 15.957864], [4.129969, 1.29361, 8.24021], [4.130077, 1.312274, 16.400681], [1.602436, 4.50838, 49.325699], [1.602247, 4.475718, 8.080733], [1.602355, 4.494382, 16.241204], [4.513697, 4.089407, 8.52355], [4.513805, 4.108071, 16.684021], [0.214715, 0.301505, 2.051928], [0.214823, 0.320169, 10.212399], [0.214931, 0.338833, 18.37287], [2.433765, 2.740968, 2.049857], [2.433873, 2.759632, 10.210328], [2.433981, 2.778296, 18.370799], [1.201734, 1.675854, 4.454768], [1.201842, 1.694518, 12.615239], [1.20195, 1.713182, 20.77571], [4.143718, 1.289952, 3.978], [4.143826, 1.308616, 12.138471], [4.143934, 1.32728, 20.298942], [1.58839, 4.460712, 4.182472], [1.588498, 4.479376, 12.342943], [1.588606, 4.49804, 20.503414], [4.530374, 4.07481, 3.705704], [4.530482, 4.093474, 11.866175], [4.53059, 4.112138, 20.026646], [5.517393, 5.449159, 6.108543], [5.517501, 5.467823, 14.269014], [3.298343, 3.009696, 6.110615], [3.298451, 3.02836, 14.271086], [3.298559, 3.047024, 22.431557], [0.0, 0.0, -0.0], [0.000108, 0.018664, 8.160471], [0.000216, 0.037328, 16.320942], [2.866108, 2.884664, 8.160471], [2.866216, 2.903328, 16.320942], [5.4e-05, 0.009332, 4.080236], [0.000162, 0.027996, 12.240707], [0.00027, 0.04666, 20.401178], [2.866054, 2.875332, 4.080236], [2.866162, 2.893996, 12.240707], [2.86627, 2.91266, 20.401178], [2.899318, 5.65712, 2.049204], [2.899426, 5.675784, 10.209675], [2.899534, 5.694448, 18.370146], [0.028043, 2.740236, 2.070899], [0.028151, 2.7589, 10.23137], [0.028259, 2.777564, 18.391841], [2.832789, 0.093544, 6.111267], [2.832897, 0.112208, 14.271738], [5.704065, 3.010428, 6.089572], [5.704173, 3.029092, 14.250043], [5.704281, 3.047756, 22.410514], [1.184728, 1.733264, 24.21245], [1.184728, 1.733264, 32.509109], [1.184728, 1.733264, 40.805768], [4.050728, 1.235388, 24.818471], [4.050728, 1.235388, 33.11513], [4.050728, 1.235388, 41.411789], [4.050431, 1.184062, 0.303011], [1.681866, 4.599264, 24.21245], [1.681866, 4.599264, 32.509109], [1.681866, 4.599264, 40.805768], [4.547866, 4.101388, 24.818471], [4.547866, 4.101388, 33.11513], [4.547866, 4.101388, 41.411789], [4.547569, 4.050062, 0.303011], [0.394505, 0.148074, 26.589625], [0.394505, 0.148074, 34.886284], [0.394505, 0.148074, 43.182943], [2.472089, 3.014074, 26.589625], [2.472089, 3.014074, 34.886284], [2.472089, 3.014074, 43.182943], [1.184728, 1.733264, 28.966801], [1.184728, 1.733264, 37.26346], [1.184728, 1.733264, 45.560119], [4.050728, 1.235388, 28.360779], [4.050728, 1.235388, 36.657438], [4.050728, 1.235388, 44.954097], [1.681866, 4.599264, 28.966801], [1.681866, 4.599264, 37.26346], [1.681866, 4.599264, 45.560119], [4.547866, 4.101388, 28.360779], [4.547866, 4.101388, 36.657438], [4.547866, 4.101388, 44.954097], [5.338089, 5.686578, 22.441296], [5.338089, 5.686578, 30.737955], [5.338089, 5.686578, 39.034614], [5.338089, 5.686578, 47.331273], [3.260505, 2.820578, 30.737955], [3.260505, 2.820578, 39.034614], [3.260505, 2.820578, 47.331273], [0.000297, 0.051326, 24.51546], [0.000297, 0.051326, 32.812119], [0.000297, 0.051326, 41.108778], [2.866297, 2.917326, 24.51546], [2.866297, 2.917326, 32.812119], [2.866297, 2.917326, 41.108778], [2.866, 2.866, -0.0], [0.000297, 0.051326, 28.66379], [0.000297, 0.051326, 36.960449], [0.000297, 0.051326, 45.257108], [2.866297, 2.917326, 28.66379], [2.866297, 2.917326, 36.960449], [2.866297, 2.917326, 45.257108], [2.894498, 5.613617, 26.589625], [2.894498, 5.613617, 34.886284], [2.894498, 5.613617, 43.182943], [5.704096, 2.747617, 26.589625], [5.704096, 2.747617, 34.886284], [5.704096, 2.747617, 43.182943], [2.838096, 0.221035, 22.441296], [2.838096, 0.221035, 30.737955], [2.838096, 0.221035, 39.034614], [2.838096, 0.221035, 47.331273], [0.028498, 3.087035, 30.737955], [0.028498, 3.087035, 39.034614], [0.028498, 3.087035, 47.331273]]}, "structure_after_relaxing_A": {"symbols": ["O", "O", "O", "O", "O", "O", "O", "O", "O", "O", "O", "O", "O", "O", "O", "O", "O", "O", "O", "O", "O", "O", "O", "O", "O", "O", "O", "O", "O", "O", "O", "O", "O", "Hf", "Hf", "Hf", "Sn", "Sn", "Sn", "Sn", "Sn", "Sn", "Sn", "Sn", "Ba", "Ba", "Ba", "Ca", "Ca", "Ca", "Ba", "Ba", "Ca", "Ca", "Ca", "O", "O", "O", "O", "O", "O", "O", "O", "O", "O", "O", "O", "O", "O", "O", "O", "O", "O", "O", "O", "O", "O", "O", "O", "O", "O", "O", "O", "O", "O", "O", "O", "O", "O", "O", "O", "O", "O", "O", "Zr", "Zr", "Zr", "Zr", "Zr", "Zr", "Zr", "Zr", "Zr", "Zr", "Zr", "Zr", "Zr", "Sr", "Sr", "Sr", "Sr", "Sr", "Sr", "Sr", "Sr", "Sr", "Sr", "Sr", "Sr", "Sr"], "cell": [[5.732, 0.0, 0.0], [0.0, 5.732, 0.0], [0.000297, 0.051326, 49.405437]], "positions": [[1.257347, 1.653166, 49.084727], [1.218519, 1.679921, 7.797393], [1.212824, 1.696636, 15.975928], [4.129969, 1.29361, 8.24021], [4.133327, 1.312587, 16.441305], [1.686061, 4.56807, 49.122015], [1.602247, 4.475718, 8.080733], [1.600453, 4.487571, 16.228789], [4.513697, 4.089407, 8.52355], [4.509917, 4.102339, 16.677665], [0.225287, 0.285619, 2.052763], [0.214823, 0.320169, 10.212399], [0.240141, 0.301168, 18.387678], [2.447134, 2.784387, 2.062617], [2.433873, 2.759632, 10.210328], [2.412891, 2.815406, 18.394449], [1.185016, 1.684061, 4.451214], [1.201842, 1.694518, 12.615239], [1.23482, 1.684766, 20.808974], [4.139414, 1.295446, 3.952394], [4.143826, 1.308616, 12.138471], [4.117472, 1.263226, 20.297358], [1.578237, 4.460558, 4.20244], [1.588498, 4.479376, 12.342943], [1.664681, 4.534502, 20.689895], [4.522291, 4.078479, 3.731592], [4.530482, 4.093474, 11.866175], [4.604851, 4.048164, 20.010465], [5.509815, 5.458743, 6.111922], [5.517501, 5.467823, 14.269014], [3.297408, 3.00124, 6.114097], [3.298451, 3.02836, 14.271086], [3.353344, 2.934391, 22.429428], [0.009919, -0.015665, -0.03081], [0.000108, 0.018664, 8.160471], [0.001698, 0.02202, 16.331933], [2.866108, 2.884664, 8.160471], [2.861703, 2.898514, 16.331368], [-0.005372, 0.006116, 4.079342], [0.000162, 0.027996, 12.240707], [0.014882, 0.032633, 20.432926], [2.858038, 2.879814, 4.08774], [2.866162, 2.893996, 12.240707], [2.895794, 2.902847, 20.427461], [2.902865, 5.652787, 2.026762], [2.899426, 5.675784, 10.209675], [2.90325, 5.669334, 18.407571], [0.037126, 2.713755, 2.165117], [0.028151, 2.7589, 10.23137], [0.014408, 2.73417, 18.345045], [2.831327, 0.097531, 6.108342], [2.832897, 0.112208, 14.271738], [5.701876, 3.016871, 6.100479], [5.704173, 3.029092, 14.250043], [5.739657, 3.091947, 22.34283], [1.124635, 1.806752, 24.065472], [1.184728, 1.733264, 32.509109], [1.186376, 1.731357, 40.798482], [4.022651, 1.230639, 24.741207], [4.050728, 1.235388, 33.11513], [4.052046, 1.230604, 41.406888], [4.084387, 1.16867, 0.042566], [1.720067, 4.658488, 24.28316], [1.681866, 4.599264, 32.509109], [1.684866, 4.597436, 40.812558], [4.5351, 4.129219, 24.833963], [4.547866, 4.101388, 33.11513], [4.551441, 4.097969, 41.412361], [4.637076, 3.979106, 0.396343], [0.387546, 0.203154, 26.557725], [0.394505, 0.148074, 34.886284], [0.393648, 0.160074, 43.181439], [2.47396, 2.968509, 26.559645], [2.472089, 3.014074, 34.886284], [2.478088, 2.987585, 43.178577], [1.184506, 1.738059, 28.966831], [1.184728, 1.733264, 37.26346], [1.197963, 1.716912, 45.584171], [4.048011, 1.237437, 28.360772], [4.050728, 1.235388, 36.657438], [4.057203, 1.22325, 44.994782], [1.681443, 4.60435, 28.926035], [1.681866, 4.599264, 37.26346], [1.700399, 4.60153, 45.504092], [4.543361, 4.111691, 28.330549], [4.547866, 4.101388, 36.657438], [4.554793, 4.093534, 44.923644], [5.371103, 5.503786, 22.425345], [5.345425, 5.684411, 30.727128], [5.338089, 5.686578, 39.034614], [5.375763, 5.6004, 47.335417], [3.254965, 2.831965, 30.727862], [3.260505, 2.820578, 39.034614], [3.252088, 2.914662, 47.320994], [0.004532, 0.058325, 24.484458], [0.000297, 0.051326, 32.812119], [0.002484, 0.049834, 41.106725], [2.855767, 2.933615, 24.480248], [2.866297, 2.917326, 32.812119], [2.869864, 2.913193, 41.106222], [2.903248, 2.862536, -0.02115], [0.000895, 0.061477, 28.644672], [0.000297, 0.051326, 36.960449], [0.010553, 0.031015, 45.25235], [2.865271, 2.916718, 28.644565], [2.866297, 2.917326, 36.960449], [2.87187, 2.91546, 45.249379], [2.903795, 5.613019, 26.561319], [2.894498, 5.613617, 34.886284], [2.900296, 5.61047, 43.187577], [5.69941, 2.765602, 26.556783], [5.704096, 2.747617, 34.886284], [5.712674, 2.741548, 43.175413], [2.848499, 0.217687, 22.457605], [2.836046, 0.218903, 30.721767], [2.838096, 0.221035, 39.034614], [2.847012, 0.209732, 47.308011], [0.027539, 3.088335, 30.730447], [0.028498, 3.087035, 39.034614], [0.037923, 3.038166, 47.364805]]}}, "run_times": ["r²SCAN relaxation of a strained layer in the DFT code, 4 runs (20 atoms): 43 to 129 s each on 16 vCPUs (AMD EPYC, Intel Xeon).", "r²SCAN bands and permittivity of a strained layer in the DFT code, 2 runs (20 atoms): 94 to 292 s each on 16 vCPUs (AMD EPYC, Intel Xeon).", "r²SCAN, HSE06, dielectric-dependent hybrid and spin–orbit levels of a strained layer in the DFT code, 2 runs (20 atoms): 228 to 402 s each on 16 vCPUs (Intel Xeon).", "r²SCAN relaxation of the superlattice (120 atoms): 429 s on 16 vCPUs (Intel Xeon)."]}